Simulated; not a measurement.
{"material": "amorphous Hf₀.₆P₀.₄O₂.₂ on Si", "family": "amorphous insulators on silicon, germanium and other cubic channels", "design": {"channel": "Si", "host": "Hf", "guest": "P", "share": 0.4, "nitrogen": 0}, "what": "one periodic stack of amorphous Hf₀.₆P₀.₄O₂.₂ and Si(001), with two interfaces", "formula": "Hf21O93P14Si88", "method": "A stack is periodic, with two abrupt interfaces on Si(001), and has no native oxide, interlayer, hydrogen or fixed charge. The insulator has just enough extra anions to take the electrons of the faces' cut bonds. The insulator was melted and quenched between the faces by the learned potential PET-MAD, with every mass set to 25 u, under restraints that keep the channel whole, its back bonds free of anions, the anions apart and the film unpolarised. Then r²SCAN relaxed it for up to about eight steps at one k-point, with the channel's inner planes held, and lined up the two sides by the potentials at their atoms. The insulator's edges are medians over 6 cells of the glass alone, which PET-MAD quenched and r²SCAN relaxed. They are from PBE0 with 1/ε∞ of exact exchange, in one snapshot of PET-MAD's zero-point and 300 K vibrations. The channel's edges are HSE06's at r²SCAN's lattice, with the valence edge raised as spin–orbit coupling raises r²SCAN's. The code is our DFT code, but for the channel's lattice and spin–orbit shift and the glass's ε∞, which are VASP's.", "check_against_measurements": {"summary": "This method failed its check, against internal photoemission from one group on 12 channels and photoemission from seven groups on silicon. Between channels, a change in the insulator's conduction edge over the channel's valence edge was 0.68 eV off (root mean square), where 0.5 was allowed and predicting no change gives 0.70. A change of insulator was 0.69 eV off for electrons, against 0.64, and 0.87 for holes, against 0.92. Without silica, both were about twice as far off as predicting no change. Against internal photoemission, the conduction edges of insulators other than silica lay 0.5 eV too low on silicon, on average, and 0.5 eV too high on germanium. Barriers for holes were 0.7 eV too high on average, and Al₂O₃'s and HfO₂'s on silicon 0.9 to 2.3 eV too high. Nine of the alloy channels weren't compared, SiGe among them. The channel's gap, which the barrier for electrons subtracts, is unchecked, as are the density, the permittivity and the bonds.", "properties": {}}, "caveats": ["The potential feels no long-range field, and it sets where the ions near the interface end up, and so the interface's dipole. Melting eight pairs again in r²SCAN moved their mean barriers by up to 0.7 eV, and the standard errors leave that out.", "A stack has a gap if r²SCAN gives it over 0.3 eV at its one k-point. The others are averaged in, and the mean is unsound if they are the majority.", "By our own rule, a cell is partly crystallised if its cations' strongest Bragg peak is over half a perfect crystal's. Glassy ones have 0.15 to 0.4 of it, and some lie between.", "The hybrid's gaps of these glasses can miss those of real films by about 2 eV either way. Silica's is 9.9 eV against a measured 8.9 (Afanas'ev and Stesmans, 2000)."], "against_photoemission": "This very pair wasn't compared. In the check's HfO₂ on Si, the insulator's conduction edge over the channel's valence edge is 0.65 eV below the median of 3 series of measurements (whose values span 0.1 eV), and the barrier for holes is 1.12 eV above the median of 6 series of measurements (whose values span 0.6 eV). In the check's Hf₀.₇Si₀.₃O₂ on Si, the insulator's conduction edge over the channel's valence edge is 0.37 eV below the median of 2 series of measurements (whose values span 0.5 eV), and the barrier for holes is 1.20 eV above the median of 2 series of measurements (whose values span 0.6 eV). In the check's Hf₀.₉Si₀.₁O₂ on Si, the insulator's conduction edge over the channel's valence edge is 0.25 eV below one group's measured value, and the barrier for holes is 0.63 eV above one group's measured value. This design may miss by another amount.", "this_stack": {"electron_barrier_ev": 2.552, "hole_barrier_ev": 3.905, "r2scan_gap_at_one_k_point_ev": 1.067}, "mean_of_all_stacks": {"electron_barrier_ev": 2.097, "hole_barrier_ev": 4.358, "percent_with_a_gap": 60.0}, "partly_crystallised": false, "strongest_bragg_peak_of_the_cations": 0.321, "mean_atom_of_the_channel_faces": {"bonds_to_insulator_anions": 2.062, "bonds_to_insulator_cations": 0.0, "bonds_along_the_face": 0.0, "share_with_under_four_bonds": 0.0}, "largest_force_left_ev_angstrom": 0.822, "quench_ps": 14.1, "structure_from_learned_potential": {"lattice_angstrom": [[10.88, 0.0, 0.0], [0.0, 10.88, 0.0], [0.0, 0.0, 31.748]], "sites_fractional": [["Si", 0.0149, 0.0303, 0.426], ["Si", 0.22, 0.2396, 0.4266], ["Si", 0.0078, 0.521, 0.4217], ["Si", 0.2264, 0.7215, 0.4287], ["Si", 0.5159, 0.0273, 0.4287], ["Si", 0.7153, 0.2435, 0.4252], ["Si", 0.5217, 0.5092, 0.4299], ["Si", 0.7424, 0.7101, 0.4343], ["Si", 0.117, 0.3746, 0.3824], ["Si", 0.37, 0.1288, 0.3863], ["Si", 0.1241, 0.8763, 0.3885], ["Si", 0.3768, 0.6212, 0.3884], ["Si", 0.6152, 0.3772, 0.3803], ["Si", 0.8675, 0.1323, 0.3861], ["Si", 0.6289, 0.8696, 0.393], ["Si", 0.8686, 0.628, 0.3807], ["Si", 0.9947, 0.2483, 0.3414], ["Si", 0.2493, 0.9986, 0.3439], ["Si", 0.0005, 0.7547, 0.3426], ["Si", 0.2517, 0.4994, 0.3432], ["Si", 0.4928, 0.2474, 0.3411], ["Si", 0.7473, 0.9953, 0.3453], ["Si", 0.5019, 0.7513, 0.3459], ["Si", 0.7481, 0.4981, 0.3405], ["Si", 0.125, 0.125, 0.2998], ["Si", 0.375, 0.375, 0.2998], ["Si", 0.125, 0.625, 0.2998], ["Si", 0.375, 0.875, 0.2998], ["Si", 0.625, 0.125, 0.2998], ["Si", 0.875, 0.375, 0.2998], ["Si", 0.625, 0.625, 0.2998], ["Si", 0.875, 0.875, 0.2998], ["Si", 0.0, 0.0, 0.257], ["Si", 0.25, 0.25, 0.257], ["Si", 0.0, 0.5, 0.257], ["Si", 0.25, 0.75, 0.257], ["Si", 0.5, 0.0, 0.257], ["Si", 0.75, 0.25, 0.257], ["Si", 0.5, 0.5, 0.257], ["Si", 0.75, 0.75, 0.257], ["Si", 0.125, 0.375, 0.2142], ["Si", 0.375, 0.125, 0.2142], ["Si", 0.125, 0.875, 0.2142], ["Si", 0.375, 0.625, 0.2142], ["Si", 0.625, 0.375, 0.2142], ["Si", 0.875, 0.125, 0.2142], ["Si", 0.625, 0.875, 0.2142], ["Si", 0.875, 0.625, 0.2142], ["Si", 0.0, 0.25, 0.1713], ["Si", 0.25, 0.0, 0.1713], ["Si", 0.0, 0.75, 0.1713], ["Si", 0.25, 0.5, 0.1713], ["Si", 0.5, 0.25, 0.1713], ["Si", 0.75, 0.0, 0.1713], ["Si", 0.5, 0.75, 0.1713], ["Si", 0.75, 0.5, 0.1713], ["Si", 0.125, 0.125, 0.1285], ["Si", 0.375, 0.375, 0.1285], ["Si", 0.125, 0.625, 0.1285], ["Si", 0.375, 0.875, 0.1285], ["Si", 0.625, 0.125, 0.1285], ["Si", 0.875, 0.375, 0.1285], ["Si", 0.625, 0.625, 0.1285], ["Si", 0.875, 0.875, 0.1285], ["Si", 0.0075, 0.994, 0.087], ["Si", 0.2461, 0.255, 0.0839], ["Si", 0.9947, 0.5022, 0.0838], ["Si", 0.2509, 0.7466, 0.0844], ["Si", 0.4998, 0.002, 0.0838], ["Si", 0.7497, 0.2514, 0.0849], ["Si", 0.492, 0.5089, 0.0867], ["Si", 0.7459, 0.7526, 0.0839], ["Si", 0.12, 0.3846, 0.0393], ["Si", 0.3744, 0.1276, 0.0412], ["Si", 0.1187, 0.8595, 0.0408], ["Si", 0.3739, 0.6288, 0.0383], ["Si", 0.6169, 0.3847, 0.0462], ["Si", 0.8859, 0.1211, 0.0468], ["Si", 0.6269, 0.8846, 0.039], ["Si", 0.8633, 0.6193, 0.0397], ["Si", 0.0244, 0.2236, 0.0028], ["Si", 0.2533, 0.049, 0.9868], ["Si", 0.9672, 0.763, 0.9997], ["Si", 0.2616, 0.4865, 0.9941], ["Si", 0.4717, 0.2848, 0.0054], ["Si", 0.7867, 0.9873, 0.0006], ["Si", 0.5189, 0.7432, 0.9969], ["Si", 0.7076, 0.5228, 0.9991], ["O", 0.6843, 0.7505, 0.8143], ["O", 0.1438, 0.5395, 0.5962], ["O", 0.5477, 0.2692, 0.9585], ["O", 0.4847, 0.3864, 0.5577], ["O", 0.4932, 0.4864, 0.933], ["O", 0.3211, 0.0292, 0.9422], ["P", 0.053, 0.4558, 0.8449], ["O", 0.535, 0.7507, 0.6822], ["O", 0.7105, 0.4381, 0.9522], ["Hf", 0.4833, 0.2586, 0.8341], ["Hf", 0.0016, 0.9387, 0.8689], ["O", 0.9268, 0.8051, 0.7755], ["Hf", 0.7797, 0.3707, 0.8569], ["O", 0.7324, 0.3301, 0.4653], ["O", 0.5061, 0.9317, 0.7834], ["O", 0.9377, 0.4917, 0.4643], ["P", 0.4451, 0.0461, 0.5209], ["O", 0.9132, 0.1156, 0.7526], ["O", 0.8503, 0.5038, 0.6918], ["O", 0.6263, 0.6417, 0.9846], ["Hf", 0.8513, 0.9467, 0.6199], ["O", 0.161, 0.5296, 0.8656], ["O", 0.2271, 0.5284, 0.946], ["Hf", 0.3526, 0.5032, 0.8898], ["O", 0.5942, 0.0516, 0.5287], ["O", 0.4924, 0.2235, 0.6691], ["O", 0.3697, 0.3278, 0.8756], ["O", 0.4654, 0.8062, 0.9542], ["O", 0.465, 0.5522, 0.844], ["P", 0.08, 0.4226, 0.5802], ["O", 0.9542, 0.9981, 0.4736], ["O", 0.3504, 0.177, 0.727], ["O", 0.2712, 0.541, 0.5152], ["O", 0.1465, 0.7538, 0.652], ["O", 0.3284, 0.4107, 0.7192], ["Hf", 0.5977, 0.5834, 0.8044], ["O", 0.6341, 0.3614, 0.8086], ["O", 0.4792, 0.0046, 0.7016], ["O", 0.6129, 0.3404, 0.8885], ["O", 0.078, 0.6791, 0.5204], ["O", 0.385, 0.9632, 0.5499], ["P", 0.3952, 0.96, 0.8137], ["O", 0.9173, 0.6275, 0.5863], ["Hf", 0.4454, 0.5524, 0.7026], ["Hf", 0.3236, 0.3585, 0.5237], ["O", 0.3742, 0.3243, 0.7879], ["O", 0.914, 0.9739, 0.6758], ["O", 0.9336, 0.2472, 0.9606], ["Hf", 0.09, 0.7209, 0.594], ["O", 0.7081, 0.2451, 0.5426], ["P", 0.5881, 0.3848, 0.9335], ["O", 0.1209, 0.1303, 0.4385], ["Hf", 0.6681, 0.9374, 0.8247], ["O", 0.9886, 0.7397, 0.8633], ["Hf", 0.4188, 0.8361, 0.7305], ["P", 0.6725, 0.7654, 0.6687], ["O", 0.4506, 0.9116, 0.8574], ["Hf", 0.0338, 0.1948, 0.7924], ["O", 0.5773, 0.1829, 0.7399], ["P", 0.7582, 0.4713, 0.7268], ["O", 0.9683, 0.0587, 0.9164], ["O", 0.5601, 0.1656, 0.5963], ["Hf", 0.3516, 0.8716, 0.9116], ["O", 0.2034, 0.9135, 0.001], ["Hf", 0.1231, 0.6836, 0.9065], ["O", 0.1047, 0.3353, 0.8292], ["O", 0.0277, 0.7024, 0.958], ["O", 0.869, 0.2661, 0.8144], ["Hf", 0.8691, 0.9288, 0.7349], ["P", 0.871, 0.1496, 0.9316], ["P", 0.0342, 0.0197, 0.5144], ["O", 0.258, 0.8894, 0.7056], ["Hf", 0.8735, 0.6776, 0.8155], ["O", 0.7384, 0.5268, 0.5323], ["O", 0.3099, 0.6814, 0.7056], ["O", 0.45, 0.9926, 0.4737], ["O", 0.7846, 0.3372, 0.7373], ["O", 0.1891, 0.3339, 0.568], ["O", 0.6277, 0.6125, 0.4406], ["O", 0.1589, 0.8691, 0.9001], ["O", 0.1186, 0.6197, 0.4306], ["O", 0.9997, 0.5355, 0.8091], ["O", 0.376, 0.0974, 0.8203], ["O", 0.7148, 0.6488, 0.6467], ["Hf", 0.9041, 0.5876, 0.5172], ["O", 0.1667, 0.2699, 0.7526], ["O", 0.7, 0.3991, 0.6163], ["O", 0.8738, 0.874, 0.9836], ["O", 0.2955, 0.8851, 0.7932], ["O", 0.1357, 0.141, 0.9828], ["O", 0.6216, 0.4822, 0.7135], ["O", 0.7704, 0.0761, 0.9568], ["O", 0.7719, 0.5612, 0.7644], ["O", 0.748, 0.8016, 0.7079], ["O", 0.1472, 0.9486, 0.5142], ["O", 0.9851, 0.1123, 0.5427], ["O", 0.3084, 0.6955, 0.8968], ["O", 0.8232, 0.9332, 0.8553], ["Hf", 0.8361, 0.509, 0.628], ["O", 0.2549, 0.7372, 0.5597], ["P", 0.4819, 0.1429, 0.7076], ["O", 0.2563, 0.3144, 0.4678], ["O", 0.6284, 0.1269, 0.8284], ["O", 0.7529, 0.5497, 0.8462], ["O", 0.73, 0.9961, 0.7697], ["O", 0.823, 0.7209, 0.4764], ["P", 0.2216, 0.672, 0.5191], ["Hf", 0.6373, 0.394, 0.5151], ["Hf", 0.5316, 0.3464, 0.6201], ["O", 0.4921, 0.6617, 0.7584], ["O", 0.4507, 0.4891, 0.6456], ["O", 0.0648, 0.0481, 0.8256], ["O", 0.9842, 0.3866, 0.6141], ["O", 0.7639, 0.0608, 0.5819], ["O", 0.355, 0.3677, 0.99], ["O", 0.8107, 0.2187, 0.8968], ["Hf", 0.7347, 0.1926, 0.7749], ["O", 0.6904, 0.8683, 0.6356], ["O", 0.9766, 0.866, 0.5875], ["O", 0.6215, 0.1305, 0.437], ["O", 0.9523, 0.4353, 0.878], ["P", 0.6561, 0.1325, 0.5644], ["P", 0.3019, 0.3011, 0.7477], ["P", 0.1766, 0.766, 0.7012], ["O", 0.4909, 0.4389, 0.4743], ["O", 0.4027, 0.181, 0.5175], ["O", 0.2672, 0.7426, 0.4786], ["O", 0.0087, 0.4412, 0.539]]}, "structure_after_r2scan": {"lattice_angstrom": [[10.88, 0.0, 0.0], [0.0, 10.88, 0.0], [0.0, 0.0, 31.748]], "sites_fractional": [["Si", 0.0208, 0.0349, 0.4267], ["Si", 0.2272, 0.2374, 0.4251], ["Si", 0.0152, 0.5181, 0.4214], ["Si", 0.2301, 0.7202, 0.4269], ["Si", 0.5225, 0.0258, 0.4277], ["Si", 0.7209, 0.2387, 0.4255], ["Si", 0.5304, 0.5074, 0.4315], ["Si", 0.7494, 0.7065, 0.4365], ["Si", 0.1223, 0.3727, 0.3822], ["Si", 0.3757, 0.1265, 0.3858], ["Si", 0.1253, 0.8766, 0.3892], ["Si", 0.3826, 0.6183, 0.3891], ["Si", 0.6203, 0.3751, 0.3818], ["Si", 0.8716, 0.1311, 0.3861], ["Si", 0.6347, 0.8665, 0.3944], ["Si", 0.8727, 0.6256, 0.3822], ["Si", 0.9965, 0.2494, 0.3412], ["Si", 0.2502, 0.9991, 0.3436], ["Si", 0.0006, 0.7547, 0.3429], ["Si", 0.2541, 0.5001, 0.343], ["Si", 0.4955, 0.2494, 0.3411], ["Si", 0.7488, 0.9948, 0.3454], ["Si", 0.5049, 0.7508, 0.3461], ["Si", 0.7494, 0.4989, 0.3409], ["Si", 0.125, 0.125, 0.2998], ["Si", 0.375, 0.375, 0.2998], ["Si", 0.125, 0.625, 0.2998], ["Si", 0.375, 0.875, 0.2998], ["Si", 0.625, 0.125, 0.2998], ["Si", 0.875, 0.375, 0.2998], ["Si", 0.625, 0.625, 0.2998], ["Si", 0.875, 0.875, 0.2998], ["Si", 0.0, 0.0, 0.257], ["Si", 0.25, 0.25, 0.257], ["Si", 0.0, 0.5, 0.257], ["Si", 0.25, 0.75, 0.257], ["Si", 0.5, 0.0, 0.257], ["Si", 0.75, 0.25, 0.257], ["Si", 0.5, 0.5, 0.257], ["Si", 0.75, 0.75, 0.257], ["Si", 0.125, 0.375, 0.2142], ["Si", 0.375, 0.125, 0.2142], ["Si", 0.125, 0.875, 0.2142], ["Si", 0.375, 0.625, 0.2142], ["Si", 0.625, 0.375, 0.2142], ["Si", 0.875, 0.125, 0.2142], ["Si", 0.625, 0.875, 0.2142], ["Si", 0.875, 0.625, 0.2142], ["Si", 0.0, 0.25, 0.1713], ["Si", 0.25, 0.0, 0.1713], ["Si", 0.0, 0.75, 0.1713], ["Si", 0.25, 0.5, 0.1713], ["Si", 0.5, 0.25, 0.1713], ["Si", 0.75, 0.0, 0.1713], ["Si", 0.5, 0.75, 0.1713], ["Si", 0.75, 0.5, 0.1713], ["Si", 0.125, 0.125, 0.1285], ["Si", 0.375, 0.375, 0.1285], ["Si", 0.125, 0.625, 0.1285], ["Si", 0.375, 0.875, 0.1285], ["Si", 0.625, 0.125, 0.1285], ["Si", 0.875, 0.375, 0.1285], ["Si", 0.625, 0.625, 0.1285], ["Si", 0.875, 0.875, 0.1285], ["Si", 0.0084, 0.9928, 0.0864], ["Si", 0.2496, 0.2507, 0.0834], ["Si", 0.9972, 0.4989, 0.0841], ["Si", 0.2494, 0.7473, 0.0855], ["Si", 0.5005, 0.003, 0.0837], ["Si", 0.7517, 0.2499, 0.0854], ["Si", 0.4922, 0.5086, 0.0874], ["Si", 0.747, 0.7529, 0.0839], ["Si", 0.1216, 0.3776, 0.0395], ["Si", 0.3808, 0.1284, 0.0388], ["Si", 0.1198, 0.8565, 0.0407], ["Si", 0.3726, 0.6301, 0.0401], ["Si", 0.6191, 0.3838, 0.048], ["Si", 0.8862, 0.1205, 0.046], ["Si", 0.6251, 0.8845, 0.0388], ["Si", 0.8683, 0.6199, 0.0408], ["Si", 0.0311, 0.2139, 0.0016], ["Si", 0.2629, 0.0384, 0.9849], ["Si", 0.9706, 0.7588, 0.9982], ["Si", 0.2631, 0.487, 0.9976], ["Si", 0.4777, 0.2911, 0.0043], ["Si", 0.7873, 0.9846, 0.0007], ["Si", 0.5136, 0.7429, 0.9975], ["Si", 0.708, 0.5271, 0.0037], ["O", 0.7205, 0.7279, 0.8033], ["O", 0.1721, 0.5277, 0.5974], ["O", 0.5576, 0.2786, 0.9582], ["O", 0.5061, 0.3848, 0.5568], ["O", 0.5107, 0.4871, 0.9255], ["O", 0.3258, 0.0112, 0.9397], ["P", 0.086, 0.4331, 0.8423], ["O", 0.5786, 0.7664, 0.668], ["O", 0.7204, 0.4472, 0.9576], ["Hf", 0.5106, 0.233, 0.8203], ["Hf", 0.0182, 0.9116, 0.8709], ["O", 0.9602, 0.7853, 0.7693], ["Hf", 0.8062, 0.3538, 0.8528], ["O", 0.7475, 0.3243, 0.466], ["O", 0.4961, 0.8888, 0.7805], ["O", 0.9459, 0.485, 0.4644], ["P", 0.4411, 0.0442, 0.5173], ["O", 0.9375, 0.0809, 0.7543], ["O", 0.8549, 0.4647, 0.6804], ["O", 0.6214, 0.6402, 0.9879], ["Hf", 0.8939, 0.9622, 0.6133], ["O", 0.1925, 0.5015, 0.8658], ["O", 0.2134, 0.5379, 0.9531], ["Hf", 0.3951, 0.5001, 0.8749], ["O", 0.5856, 0.0209, 0.5314], ["O", 0.5397, 0.2232, 0.6734], ["O", 0.4218, 0.3223, 0.8637], ["O", 0.4622, 0.7983, 0.9532], ["O", 0.5024, 0.5509, 0.8304], ["P", 0.1114, 0.4149, 0.5765], ["O", 0.9497, 0.0132, 0.475], ["O", 0.369, 0.155, 0.7195], ["O", 0.2933, 0.5434, 0.5118], ["O", 0.1838, 0.7524, 0.6506], ["O", 0.3248, 0.3847, 0.7113], ["Hf", 0.6429, 0.561, 0.7906], ["O", 0.6647, 0.3407, 0.8061], ["O", 0.5243, 0.9983, 0.6992], ["O", 0.6591, 0.3431, 0.892], ["O", 0.0991, 0.6775, 0.5204], ["O", 0.3581, 0.9822, 0.546], ["P", 0.4173, 0.9351, 0.8183], ["O", 0.9492, 0.6196, 0.5844], ["Hf", 0.4605, 0.5143, 0.7021], ["Hf", 0.3502, 0.3613, 0.518], ["O", 0.3862, 0.3064, 0.7794], ["O", 0.9331, 0.9725, 0.6728], ["O", 0.9455, 0.2299, 0.9576], ["Hf", 0.1214, 0.7095, 0.5931], ["O", 0.6967, 0.2187, 0.5389], ["P", 0.6095, 0.39, 0.9331], ["O", 0.1273, 0.1322, 0.4409], ["Hf", 0.6879, 0.9091, 0.8204], ["O", 0.0122, 0.7159, 0.8607], ["Hf", 0.4735, 0.8152, 0.718], ["P", 0.7158, 0.7483, 0.6568], ["O", 0.5087, 0.9039, 0.8572], ["Hf", 0.0567, 0.1659, 0.7931], ["O", 0.5812, 0.1709, 0.7483], ["P", 0.7842, 0.4367, 0.7202], ["O", 0.9755, 0.0269, 0.9191], ["O", 0.5433, 0.1514, 0.594], ["Hf", 0.3614, 0.8576, 0.905], ["O", 0.2131, 0.9079, 0.0033], ["Hf", 0.1416, 0.6575, 0.9093], ["O", 0.134, 0.3103, 0.827], ["O", 0.0206, 0.7026, 0.9543], ["O", 0.8948, 0.2442, 0.8103], ["Hf", 0.889, 0.9032, 0.729], ["P", 0.8835, 0.1292, 0.9294], ["P", 0.0244, 0.0039, 0.5165], ["O", 0.2986, 0.8649, 0.7097], ["Hf", 0.9136, 0.657, 0.8101], ["O", 0.7832, 0.4924, 0.5441], ["O", 0.3526, 0.6618, 0.6953], ["O", 0.4506, 0.9858, 0.4716], ["O", 0.8047, 0.3007, 0.7305], ["O", 0.221, 0.3275, 0.5654], ["O", 0.6357, 0.6086, 0.4453], ["O", 0.1712, 0.8433, 0.9047], ["O", 0.1226, 0.6187, 0.4337], ["O", 0.0416, 0.5156, 0.8061], ["O", 0.4051, 0.0751, 0.8165], ["O", 0.7324, 0.6216, 0.6379], ["Hf", 0.9285, 0.5832, 0.5165], ["O", 0.1804, 0.2331, 0.7486], ["O", 0.7174, 0.3606, 0.6132], ["O", 0.8722, 0.8688, 0.9858], ["O", 0.2999, 0.8702, 0.8272], ["O", 0.1444, 0.1312, 0.9833], ["O", 0.6396, 0.4559, 0.7205], ["O", 0.7754, 0.0687, 0.9553], ["O", 0.8199, 0.5253, 0.7566], ["O", 0.7881, 0.7696, 0.6983], ["O", 0.1398, 0.9391, 0.5131], ["O", 0.9664, 0.067, 0.5526], ["O", 0.3293, 0.6743, 0.8944], ["O", 0.8414, 0.9053, 0.8512], ["Hf", 0.85, 0.4859, 0.6143], ["O", 0.2808, 0.7341, 0.5571], ["P", 0.5112, 0.1336, 0.7081], ["O", 0.2688, 0.3161, 0.4652], ["O", 0.6612, 0.1021, 0.8236], ["O", 0.7875, 0.5317, 0.8376], ["O", 0.741, 0.9659, 0.762], ["O", 0.8291, 0.712, 0.48], ["P", 0.2425, 0.6731, 0.5162], ["Hf", 0.6603, 0.3842, 0.5164], ["Hf", 0.5481, 0.3293, 0.6167], ["O", 0.5308, 0.6501, 0.7467], ["O", 0.4829, 0.4773, 0.6452], ["O", 0.0823, 0.0287, 0.8306], ["O", 0.0081, 0.3716, 0.6071], ["O", 0.7482, 0.0508, 0.5872], ["O", 0.364, 0.3771, 0.9885], ["O", 0.8377, 0.1929, 0.8911], ["Hf", 0.7656, 0.1619, 0.7714], ["O", 0.7586, 0.8423, 0.6243], ["O", 0.0129, 0.8546, 0.5898], ["O", 0.6262, 0.1286, 0.4403], ["O", 0.9801, 0.4154, 0.8737], ["P", 0.6445, 0.1113, 0.5642], ["P", 0.3108, 0.2741, 0.7405], ["P", 0.2193, 0.7424, 0.6985], ["O", 0.5065, 0.4341, 0.4767], ["O", 0.4276, 0.1843, 0.512], ["O", 0.2797, 0.7475, 0.4761], ["O", 0.0482, 0.4412, 0.5346]]}, "definitions": "The barrier for holes is the channel's valence edge less the insulator's, and that for electrons is the insulator's conduction edge less the channel's. By our own rule, the glass's valence edge passes over one filled level for every 20 anions, which in oxides usually puts it 0.2 to 0.7 eV under the highest, and with nitrogen can put it further. Its conduction edge passes over up to as many empty levels that are spread over fewer than ten atoms.", "run_times": ["r²SCAN and HSE06 on the channel's crystal in our DFT code (8 atoms): 26 s on 16 vCPUs (Intel Xeon).", "melt, quench and vibrations of the glass with PET-MAD, 6 runs (96 atoms): 1,953 to 2,842 s each on 4 vCPUs (AMD EPYC).", "r²SCAN relaxation of the glass in our DFT code, 6 runs (96 atoms): 174 to 412 s each on 16 vCPUs (AMD EPYC, Intel Xeon).", "levels of the glass in our DFT code, once with HSE06 and twice with dielectric-dependent PBE0, 6 runs (96 atoms): 383 to 641 s each on 16 vCPUs (AMD EPYC, Intel Xeon).", "melt and quench of the insulator on the channel with PET-MAD, 10 runs (216 atoms): 699 to 1,502 s each on 16 vCPUs (AMD EPYC, Intel Xeon).", "r²SCAN relaxation of the stack in our DFT code, 10 runs (216 atoms): 139 to 702 s each on 16 vCPUs (AMD EPYC, Intel Xeon)."]}